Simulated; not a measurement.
{"series": "A free film of a compound in the phase polar orthorhombic (Pca2₁) with (011) faces, 8 layers of cations thick, at its crystal's own lattice, with 1 × (O replaced by N on the polarisation's positive face and O replaced by F on its negative one) in the cell", "what_changes": "the compound", "about": "These values are gathered from the members' own records, and the series may have further members that aren't given here. A pair of members is compared in the methods that have both. The methods disagree on it if two put it in opposite orders, each by more than any stated margin, and it's otherwise too close to tell if one is within that margin. Signs are counted likewise. A percentage is null where the mean size is within the margin. Agreement between methods doesn't show that they're right.", "quantities": [{"quantity": "the mean surface energy of its two faces, against free HF, NH3 and H2O at 0 K, in J/m²", "methods_and_checks": ["Single points, in VASP unless another code is named, on r²SCAN+rVV10 structures that the learned potential PET-MAD searched, at 0 K with static nuclei. One-shot HSE06 is HSE06's energy and levels on r²SCAN+rVV10's orbitals, without self-consistency. It hasn't been checked against measurements. A search with twice the effort, from another seed, found a lower form, by over 0.02 J/m², in 3 of 34 films with an ending or moved ions that keep their phase. The largest gain was 0.09 J/m², or 8% of their mean surface energy. The records give the forms so found, but a film with no such start may have missed as much."], "members": [{"member": "HfO2", "note": "The bare film that its change counts from is only metastable, 0.36 J/m² over one that has left the phase, in r²SCAN+rVV10.", "r²SCAN+rVV10": 2.133, "r²SCAN": 1.874, "PBEsol": 1.728, "LDA": 1.966, "one-shot HSE06": 1.707, "HSE06": 1.7}, {"member": "ZrO2", "note": "The bare film that its change counts from is only metastable, 0.37 J/m² over one that has left the phase, in r²SCAN+rVV10.", "r²SCAN+rVV10": 1.937, "r²SCAN": 1.7, "PBEsol": 1.58, "LDA": 1.819, "one-shot HSE06": 1.575, "HSE06": 1.573}, {"member": "Hf0.5Zr0.5O2", "note": "The bare film that its change counts from lies on another cut of the crystal, so that change includes rearranging the film from one cut to the other. The bare film that its change counts from is only metastable, 0.35 J/m² over one that has left the phase, in r²SCAN+rVV10.", "r²SCAN+rVV10": 2.029, "r²SCAN": 1.781, "PBEsol": 1.651, "LDA": 1.891, "one-shot HSE06": 1.636, "HSE06": 1.632}], "agreement": {"margin": 0.02, "all methods": {"on_each_member's_sign": {"agree": 3, "disagree": 0}, "on_each_pair's_order": {"agree": 3, "disagree": 0}}, "r²SCAN against r²SCAN+rVV10": {"on_each_member's_sign": {"agree": 3, "disagree": 0}, "on_each_pair's_order": {"agree": 3, "disagree": 0}, "mean_difference": -0.248, "mean_absolute_difference_as_percent_of_the_mean_size": 12.2, "mean_absolute_difference_in_changes_between_members_as_percent_of_their_mean_size": 11.2}, "PBEsol against r²SCAN+rVV10": {"on_each_member's_sign": {"agree": 3, "disagree": 0}, "on_each_pair's_order": {"agree": 3, "disagree": 0}, "mean_difference": -0.38, "mean_absolute_difference_as_percent_of_the_mean_size": 18.7, "mean_absolute_difference_in_changes_between_members_as_percent_of_their_mean_size": 24.5}, "LDA against r²SCAN+rVV10": {"on_each_member's_sign": {"agree": 3, "disagree": 0}, "on_each_pair's_order": {"agree": 3, "disagree": 0}, "mean_difference": -0.141, "mean_absolute_difference_as_percent_of_the_mean_size": 6.9, "mean_absolute_difference_in_changes_between_members_as_percent_of_their_mean_size": 25.0}, "one-shot HSE06 against r²SCAN+rVV10": {"on_each_member's_sign": {"agree": 3, "disagree": 0}, "on_each_pair's_order": {"agree": 3, "disagree": 0}, "mean_difference": -0.394, "mean_absolute_difference_as_percent_of_the_mean_size": 19.4, "mean_absolute_difference_in_changes_between_members_as_percent_of_their_mean_size": 32.7}, "HSE06 against r²SCAN+rVV10": {"on_each_member's_sign": {"agree": 3, "disagree": 0}, "on_each_pair's_order": {"agree": 3, "disagree": 0}, "mean_difference": -0.398, "mean_absolute_difference_as_percent_of_the_mean_size": 19.6, "mean_absolute_difference_in_changes_between_members_as_percent_of_their_mean_size": 35.2}}}, {"quantity": "the film's energy over the compound's usual crystal, against free HF, NH3 and H2O at 0 K, in meV per cation", "methods_and_checks": ["Single points, in VASP unless another code is named, on r²SCAN+rVV10 structures that the learned potential PET-MAD searched, at 0 K with static nuclei. One-shot HSE06 is HSE06's energy and levels on r²SCAN+rVV10's orbitals, without self-consistency. It hasn't been checked against measurements. A search with twice the effort, from another seed, found a lower form, by over 0.02 J/m², in 3 of 34 films with an ending or moved ions that keep their phase. The largest gain was 0.09 J/m², or 8% of their mean surface energy. The records give the forms so found, but a film with no such start may have missed as much."], "members": [{"member": "HfO2", "note": "The bare film that its change counts from is only metastable, 0.36 J/m² over one that has left the phase, in r²SCAN+rVV10.", "r²SCAN+rVV10": 662.8, "r²SCAN": 604.7, "PBEsol": 560.7, "LDA": 618.1, "one-shot HSE06": 566.4, "HSE06": 565.2}, {"member": "ZrO2", "note": "The bare film that its change counts from is only metastable, 0.37 J/m² over one that has left the phase, in r²SCAN+rVV10.", "r²SCAN+rVV10": 606.7, "r²SCAN": 551.8, "PBEsol": 518.8, "LDA": 577.0, "one-shot HSE06": 527.2, "HSE06": 527.0}, {"member": "Hf0.5Zr0.5O2", "note": "The bare film that its change counts from lies on another cut of the crystal, so that change includes rearranging the film from one cut to the other. The bare film that its change counts from is only metastable, 0.35 J/m² over one that has left the phase, in r²SCAN+rVV10.", "r²SCAN+rVV10": 632.0, "r²SCAN": 575.4, "PBEsol": 538.1, "LDA": 596.3, "one-shot HSE06": 544.5, "HSE06": 543.9}], "agreement": {"margin": 3.0, "all methods": {"on_each_member's_sign": {"agree": 3, "disagree": 0}, "on_each_pair's_order": {"agree": 3, "disagree": 0}}, "r²SCAN against r²SCAN+rVV10": {"on_each_member's_sign": {"agree": 3, "disagree": 0}, "on_each_pair's_order": {"agree": 3, "disagree": 0}, "mean_difference": -56.5, "mean_absolute_difference_as_percent_of_the_mean_size": 8.9, "mean_absolute_difference_in_changes_between_members_as_percent_of_their_mean_size": 5.7}, "PBEsol against r²SCAN+rVV10": {"on_each_member's_sign": {"agree": 3, "disagree": 0}, "on_each_pair's_order": {"agree": 3, "disagree": 0}, "mean_difference": -94.6, "mean_absolute_difference_as_percent_of_the_mean_size": 14.9, "mean_absolute_difference_in_changes_between_members_as_percent_of_their_mean_size": 25.3}, "LDA against r²SCAN+rVV10": {"on_each_member's_sign": {"agree": 3, "disagree": 0}, "on_each_pair's_order": {"agree": 3, "disagree": 0}, "mean_difference": -36.7, "mean_absolute_difference_as_percent_of_the_mean_size": 5.8, "mean_absolute_difference_in_changes_between_members_as_percent_of_their_mean_size": 26.7}, "one-shot HSE06 against r²SCAN+rVV10": {"on_each_member's_sign": {"agree": 3, "disagree": 0}, "on_each_pair's_order": {"agree": 3, "disagree": 0}, "mean_difference": -87.8, "mean_absolute_difference_as_percent_of_the_mean_size": 13.9, "mean_absolute_difference_in_changes_between_members_as_percent_of_their_mean_size": 30.1}, "HSE06 against r²SCAN+rVV10": {"on_each_member's_sign": {"agree": 3, "disagree": 0}, "on_each_pair's_order": {"agree": 3, "disagree": 0}, "mean_difference": -88.5, "mean_absolute_difference_as_percent_of_the_mean_size": 14.0, "mean_absolute_difference_in_changes_between_members_as_percent_of_their_mean_size": 31.9}}}, {"quantity": "the film's gap, in eV", "methods_and_checks": ["Single points, in VASP unless another code is named, on r²SCAN+rVV10 structures that the learned potential PET-MAD searched, at 0 K with static nuclei. One-shot HSE06 is HSE06's energy and levels on r²SCAN+rVV10's orbitals, without self-consistency. The crystals' ionisation energies in HSE06, one-shot or self-consistent, against 9 from photoemission on oxides and GaN: 7% off on average (our mark is 10%), and 3 are too large in size; the changes between them are 71% off (mark 50%), and 24 of 27 go the right way. This missed our marks. A search with twice the effort, from another seed, found a lower form, by over 0.02 J/m², in 3 of 34 films with an ending or moved ions that keep their phase. The largest gain was 0.09 J/m², or 8% of their mean surface energy. The records give the forms so found, but a film with no such start may have missed as much. One-shot gaps are wider than self-consistent ones by 10% in TiO2, 32% in CeO2, and within 5% of them in our other compounds that had both."], "members": [{"member": "HfO2", "note": "The bare film that its change counts from is only metastable, 0.36 J/m² over one that has left the phase, in r²SCAN+rVV10.", "r²SCAN+rVV10": 4.06, "one-shot HSE06": 5.19, "HSE06": 5.05}, {"member": "ZrO2", "note": "The bare film that its change counts from is only metastable, 0.37 J/m² over one that has left the phase, in r²SCAN+rVV10.", "r²SCAN+rVV10": 3.75, "one-shot HSE06": 4.87, "HSE06": 4.77}, {"member": "Hf0.5Zr0.5O2", "note": "The bare film that its change counts from lies on another cut of the crystal, so that change includes rearranging the film from one cut to the other. The bare film that its change counts from is only metastable, 0.35 J/m² over one that has left the phase, in r²SCAN+rVV10.", "r²SCAN+rVV10": 3.78, "one-shot HSE06": 4.92, "HSE06": 4.8}], "agreement": {"margin": 0.05, "all methods": {"on_each_member's_sign": {"agree": 3, "disagree": 0}, "on_each_pair's_order": {"agree": 2, "disagree": 0, "too_close_to_tell": 1}}, "one-shot HSE06 against r²SCAN+rVV10": {"on_each_member's_sign": {"agree": 3, "disagree": 0}, "on_each_pair's_order": {"agree": 2, "disagree": 0, "too_close_to_tell": 1}, "mean_difference": 1.13, "mean_absolute_difference_as_percent_of_the_mean_size": 29.2, "mean_absolute_difference_in_changes_between_members_as_percent_of_their_mean_size": 6.5}, "HSE06 against r²SCAN+rVV10": {"on_each_member's_sign": {"agree": 3, "disagree": 0}, "on_each_pair's_order": {"agree": 2, "disagree": 0, "too_close_to_tell": 1}, "mean_difference": 1.01, "mean_absolute_difference_as_percent_of_the_mean_size": 26.1, "mean_absolute_difference_in_changes_between_members_as_percent_of_their_mean_size": 9.7}}}, {"quantity": "the crystal's ionisation energy through the film's faces, as their mean, in eV", "methods_and_checks": ["Single points, in VASP unless another code is named, on r²SCAN+rVV10 structures that the learned potential PET-MAD searched, at 0 K with static nuclei. One-shot HSE06 is HSE06's energy and levels on r²SCAN+rVV10's orbitals, without self-consistency. The crystals' ionisation energies in HSE06, one-shot or self-consistent, against 9 from photoemission on oxides and GaN: 7% off on average (our mark is 10%), and 3 are too large in size; the changes between them are 71% off (mark 50%), and 24 of 27 go the right way. This missed our marks. A search with twice the effort, from another seed, found a lower form, by over 0.02 J/m², in 3 of 34 films with an ending or moved ions that keep their phase. The largest gain was 0.09 J/m², or 8% of their mean surface energy. The records give the forms so found, but a film with no such start may have missed as much. One-shot gaps are wider than self-consistent ones by 10% in TiO2, 32% in CeO2, and within 5% of them in our other compounds that had both."], "members": [{"member": "HfO2", "note": "The bare film that its change counts from is only metastable, 0.36 J/m² over one that has left the phase, in r²SCAN+rVV10.", "r²SCAN+rVV10": 6.55, "one-shot HSE06": 7.3, "HSE06": 7.24}, {"member": "ZrO2", "note": "The bare film that its change counts from is only metastable, 0.37 J/m² over one that has left the phase, in r²SCAN+rVV10.", "r²SCAN+rVV10": 6.4, "one-shot HSE06": 7.15, "HSE06": 7.09}, {"member": "Hf0.5Zr0.5O2", "note": "The bare film that its change counts from lies on another cut of the crystal, so that change includes rearranging the film from one cut to the other. The bare film that its change counts from is only metastable, 0.35 J/m² over one that has left the phase, in r²SCAN+rVV10.", "r²SCAN+rVV10": 6.45, "one-shot HSE06": 7.2, "HSE06": 7.14}], "agreement": {"margin": 0.05, "all methods": {"on_each_member's_sign": {"agree": 3, "disagree": 0}, "on_each_pair's_order": {"agree": 2, "disagree": 0, "too_close_to_tell": 1}}, "one-shot HSE06 against r²SCAN+rVV10": {"on_each_member's_sign": {"agree": 3, "disagree": 0}, "on_each_pair's_order": {"agree": 2, "disagree": 0, "too_close_to_tell": 1}, "mean_difference": 0.75, "mean_absolute_difference_as_percent_of_the_mean_size": 11.6, "mean_absolute_difference_in_changes_between_members_as_percent_of_their_mean_size": 0.0}, "HSE06 against r²SCAN+rVV10": {"on_each_member's_sign": {"agree": 3, "disagree": 0}, "on_each_pair's_order": {"agree": 2, "disagree": 0, "too_close_to_tell": 1}, "mean_difference": 0.69, "mean_absolute_difference_as_percent_of_the_mean_size": 10.7, "mean_absolute_difference_in_changes_between_members_as_percent_of_their_mean_size": 0.0}}}, {"quantity": "the energy of the change from the bare film, against free HF, NH3 and H2O at 0 K, in eV for each pair of charges", "methods_and_checks": ["Single points, in VASP unless another code is named, on r²SCAN+rVV10 structures that the learned potential PET-MAD searched, at 0 K with static nuclei. One-shot HSE06 is HSE06's energy and levels on r²SCAN+rVV10's orbitals, without self-consistency. It hasn't been checked against measurements. A search with twice the effort, from another seed, found a lower form, by over 0.02 J/m², in 3 of 34 films with an ending or moved ions that keep their phase. The largest gain was 0.09 J/m², or 8% of their mean surface energy. The records give the forms so found, but a film with no such start may have missed as much."], "members": [{"member": "HfO2", "note": "The bare film that its change counts from is only metastable, 0.36 J/m² over one that has left the phase, in r²SCAN+rVV10.", "r²SCAN+rVV10": -0.107, "r²SCAN": -0.064, "PBEsol": -0.117, "LDA": -0.065, "one-shot HSE06": -0.112, "HSE06": -0.105}, {"member": "ZrO2", "note": "The bare film that its change counts from is only metastable, 0.37 J/m² over one that has left the phase, in r²SCAN+rVV10.", "r²SCAN+rVV10": 0.002, "r²SCAN": 0.047, "PBEsol": 0.034, "LDA": 0.08, "one-shot HSE06": 0.035, "HSE06": 0.036}, {"member": "Hf0.5Zr0.5O2", "note": "The bare film that its change counts from lies on another cut of the crystal, so that change includes rearranging the film from one cut to the other. The bare film that its change counts from is only metastable, 0.35 J/m² over one that has left the phase, in r²SCAN+rVV10.", "r²SCAN+rVV10": -0.028, "r²SCAN": 0.016, "PBEsol": -0.004, "LDA": 0.061, "one-shot HSE06": 0.002, "HSE06": 0.007}], "agreement": {"margin": 0.03, "all methods": {"on_each_member's_sign": {"agree": 1, "disagree": 0, "too_close_to_tell": 2}, "on_each_pair's_order": {"agree": 2, "disagree": 0, "too_close_to_tell": 1}}, "r²SCAN against r²SCAN+rVV10": {"on_each_member's_sign": {"agree": 1, "disagree": 0, "too_close_to_tell": 2}, "on_each_pair's_order": {"agree": 2, "disagree": 0, "too_close_to_tell": 1}, "mean_difference": 0.044, "mean_absolute_difference_as_percent_of_the_mean_size": 96.4, "mean_absolute_difference_in_changes_between_members_as_percent_of_their_mean_size": 1.8}, "PBEsol against r²SCAN+rVV10": {"on_each_member's_sign": {"agree": 1, "disagree": 0, "too_close_to_tell": 2}, "on_each_pair's_order": {"agree": 2, "disagree": 0, "too_close_to_tell": 1}, "mean_difference": 0.0153, "mean_absolute_difference_as_percent_of_the_mean_size": 48.2, "mean_absolute_difference_in_changes_between_members_as_percent_of_their_mean_size": 38.5}, "LDA against r²SCAN+rVV10": {"on_each_member's_sign": {"agree": 1, "disagree": 0, "too_close_to_tell": 2}, "on_each_pair's_order": {"agree": 2, "disagree": 0, "too_close_to_tell": 1}, "mean_difference": 0.0697, "mean_absolute_difference_as_percent_of_the_mean_size": 152.6, "mean_absolute_difference_in_changes_between_members_as_percent_of_their_mean_size": 43.1}, "one-shot HSE06 against r²SCAN+rVV10": {"on_each_member's_sign": {"agree": 1, "disagree": 0, "too_close_to_tell": 2}, "on_each_pair's_order": {"agree": 2, "disagree": 0, "too_close_to_tell": 1}, "mean_difference": 0.0193, "mean_absolute_difference_as_percent_of_the_mean_size": 49.6, "mean_absolute_difference_in_changes_between_members_as_percent_of_their_mean_size": 34.9}, "HSE06 against r²SCAN+rVV10": {"on_each_member's_sign": {"agree": 1, "disagree": 0, "too_close_to_tell": 2}, "on_each_pair's_order": {"agree": 2, "disagree": 0, "too_close_to_tell": 1}, "mean_difference": 0.0237, "mean_absolute_difference_as_percent_of_the_mean_size": 51.8, "mean_absolute_difference_in_changes_between_members_as_percent_of_their_mean_size": 30.3}}}, {"quantity": "the mean surface stress, in N/m", "methods_and_checks": ["Single points, in VASP unless another code is named, on r²SCAN+rVV10 structures that the learned potential PET-MAD searched, at 0 K with static nuclei. One-shot HSE06 is HSE06's energy and levels on r²SCAN+rVV10's orbitals, without self-consistency. It hasn't been checked against measurements. A search with twice the effort, from another seed, found a lower form, by over 0.02 J/m², in 3 of 34 films with an ending or moved ions that keep their phase. The largest gain was 0.09 J/m², or 8% of their mean surface energy. The records give the forms so found, but a film with no such start may have missed as much."], "members": [{"member": "HfO2", "note": "The bare film that its change counts from is only metastable, 0.36 J/m² over one that has left the phase, in r²SCAN+rVV10.", "r²SCAN+rVV10": 2.0}, {"member": "ZrO2", "note": "The bare film that its change counts from is only metastable, 0.37 J/m² over one that has left the phase, in r²SCAN+rVV10.", "r²SCAN+rVV10": 1.84}, {"member": "Hf0.5Zr0.5O2", "note": "The bare film that its change counts from lies on another cut of the crystal, so that change includes rearranging the film from one cut to the other. The bare film that its change counts from is only metastable, 0.35 J/m² over one that has left the phase, in r²SCAN+rVV10.", "r²SCAN+rVV10": 1.96}]}, {"quantity": "the vacuum's level beside the polarisation's negative face, over that beside its positive one, in eV", "methods_and_checks": ["Single points, in VASP unless another code is named, on r²SCAN+rVV10 structures that the learned potential PET-MAD searched, at 0 K with static nuclei. One-shot HSE06 is HSE06's energy and levels on r²SCAN+rVV10's orbitals, without self-consistency. It hasn't been checked against measurements. A search with twice the effort, from another seed, found a lower form, by over 0.02 J/m², in 3 of 34 films with an ending or moved ions that keep their phase. The largest gain was 0.09 J/m², or 8% of their mean surface energy. The records give the forms so found, but a film with no such start may have missed as much."], "members": [{"member": "HfO2", "note": "The bare film that its change counts from is only metastable, 0.36 J/m² over one that has left the phase, in r²SCAN+rVV10.", "r²SCAN+rVV10": 0.18, "r²SCAN": 0.18, "PBEsol": 0.19, "LDA": 0.19}, {"member": "ZrO2", "note": "The bare film that its change counts from is only metastable, 0.37 J/m² over one that has left the phase, in r²SCAN+rVV10.", "r²SCAN+rVV10": 0.2, "r²SCAN": 0.21, "PBEsol": 0.21, "LDA": 0.21}, {"member": "Hf0.5Zr0.5O2", "note": "The bare film that its change counts from lies on another cut of the crystal, so that change includes rearranging the film from one cut to the other. The bare film that its change counts from is only metastable, 0.35 J/m² over one that has left the phase, in r²SCAN+rVV10.", "r²SCAN+rVV10": 0.19, "r²SCAN": 0.19, "PBEsol": 0.19, "LDA": 0.2}], "agreement": {"margin": 0.05, "all methods": {"on_each_member's_sign": {"agree": 3, "disagree": 0}, "on_each_pair's_order": {"agree": 0, "disagree": 0, "too_close_to_tell": 3}}, "r²SCAN against r²SCAN+rVV10": {"on_each_member's_sign": {"agree": 3, "disagree": 0}, "on_each_pair's_order": {"agree": 0, "disagree": 0, "too_close_to_tell": 3}, "mean_difference": 0.00333, "mean_absolute_difference_as_percent_of_the_mean_size": 1.8, "mean_absolute_difference_in_changes_between_members_as_percent_of_their_mean_size": null}, "PBEsol against r²SCAN+rVV10": {"on_each_member's_sign": {"agree": 3, "disagree": 0}, "on_each_pair's_order": {"agree": 0, "disagree": 0, "too_close_to_tell": 3}, "mean_difference": 0.00667, "mean_absolute_difference_as_percent_of_the_mean_size": 3.5, "mean_absolute_difference_in_changes_between_members_as_percent_of_their_mean_size": null}, "LDA against r²SCAN+rVV10": {"on_each_member's_sign": {"agree": 3, "disagree": 0}, "on_each_pair's_order": {"agree": 0, "disagree": 0, "too_close_to_tell": 3}, "mean_difference": 0.01, "mean_absolute_difference_as_percent_of_the_mean_size": 5.3, "mean_absolute_difference_in_changes_between_members_as_percent_of_their_mean_size": null}}}, {"quantity": "the polar shift in the film's middle, as a percentage of the crystal's", "methods_and_checks": ["Single points, in VASP unless another code is named, on r²SCAN+rVV10 structures that the learned potential PET-MAD searched, at 0 K with static nuclei. One-shot HSE06 is HSE06's energy and levels on r²SCAN+rVV10's orbitals, without self-consistency. It hasn't been checked against measurements. A search with twice the effort, from another seed, found a lower form, by over 0.02 J/m², in 3 of 34 films with an ending or moved ions that keep their phase. The largest gain was 0.09 J/m², or 8% of their mean surface energy. The records give the forms so found, but a film with no such start may have missed as much."], "members": [{"member": "HfO2", "note": "The bare film that its change counts from is only metastable, 0.36 J/m² over one that has left the phase, in r²SCAN+rVV10.", "r²SCAN+rVV10": 103.0}, {"member": "ZrO2", "note": "The bare film that its change counts from is only metastable, 0.37 J/m² over one that has left the phase, in r²SCAN+rVV10.", "r²SCAN+rVV10": 103.0}, {"member": "Hf0.5Zr0.5O2", "note": "The bare film that its change counts from lies on another cut of the crystal, so that change includes rearranging the film from one cut to the other. The bare film that its change counts from is only metastable, 0.35 J/m² over one that has left the phase, in r²SCAN+rVV10.", "r²SCAN+rVV10": 104.0}]}]}